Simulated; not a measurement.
{"formula": "NbRuSb", "space_group": "F-43m", "property": "Mössbauer parameters", "of": {"nucleus": "121Sb"}, "method": {"name": "r²SCAN", "program": "dft", "known_error": "In our tests its isomer shifts missed 16 measured ones by 0.5 mm/s on average, and its quadrupole couplings missed 83 measured ones of various elements, three of them Sb's, by 10% in the median."}, "notes": ["The parameters are for atoms at rest.", "The isomer shift is against InSb, from the density at the nucleus by a straight line that is fitted to measured shifts. In our tests that line put InSb itself at +0.47 mm/s, and not at zero. How well it ranks similar crystals hasn't been tested.", "The values leave out spin–orbit coupling."], "caution": "The crystal's structure or ground state is in some doubt; see the notes after the results.", "values": {"sites": {"Sb": {"isomer_shift_mm_per_s": 2.83, "quadrupole_coupling_mm_per_s": 0}}}, "structure": {"cell": {"a": 6.162}, "sites": [["Nb", "4a", 0, 0, 0], ["Ru", "4c", 0.25, 0.25, 0.25], ["Sb", "4b", 0.5, 0.5, 0.5]], "relaxed_in": "r²SCAN", "starting_structure": "a calculated one from the Materials Project"}, "ground_state": {"method": "r²SCAN", "program": "dft", "energy_above_hull_meV_per_atom": 0, "magnetic_order": "none"}, "notes_on_the_results": {"notes": ["By Löwdin's projections, Sb's valence shell holds 1.45 s and 3.51 p electrons. These counts move charge from anions to cations, so they compare only between sites with like neighbours, and to about 0.03 electron. In a few test crystals an s electron was worth about −19 mm/s of shift, and a p electron +1.", "The remaining notes are on the crystal's structure and ground state.", "Without spin–orbit coupling, a narrow gap in r²SCAN of a compound of Sb, Te, Hg or Tl can be too wide as well as too narrow."]}, "run_times": {"this_property": ["r²SCAN single point with electric field gradients (3 atoms, 9×9×9 k-mesh): 2 s on 4 vCPUs (AMD EPYC).", "r²SCAN single point (3 atoms, 9×9×9 k-mesh): 5 s on 4 vCPUs (Intel Xeon).", "Together these used 28 vCPU-seconds."]}}